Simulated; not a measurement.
{"formula": "SrAg5Zn2", "space_group": "Immm", "property": "plasma frequency and Fermi velocity", "method": {"name": "r²SCAN", "program": "The DFT code and BoltzTraP2 26.3.1", "known_error": "In our tests on 28 metals, its plasma frequencies missed the measured ones by 13% in the median and were mostly too high, most of all in the magnets Fe and FeSn, at 1.7 and 2.6 times the measured."}, "notes": ["BoltzTraP2 interpolated the bands from 4063 irreducible k-points. The sums over the Fermi surface are at 300 K, without spin–orbit coupling. The plasma frequency is Drude's, unscreened. All electrons are taken to have one mean free path λ, which isn't calculated. Correlations that make electrons heavier are left out."], "values": {"plasma_frequency_eV": 5.61, "rms_fermi_velocity_1e5_m_per_s": 8.0, "resistivity_times_mean_free_path_1e-16_ohm_m2": 13.4, "lowest_plasma_frequency_eV": 5.34, "highest_plasma_frequency_eV": 6.08, "resistivity_times_mean_free_path_along_best_axis_1e-16_ohm_m2": 11.7, "resistivity_times_mean_free_path_along_worst_axis_1e-16_ohm_m2": 14.6}, "structure": {"cell": {"a": 4.165, "b": 7.598, "c": 10.175}, "sites": [["Sr", "2a", 0, 0, 0], ["Ag", "2d", 0.5, 0, 0.5], ["Ag", "8l", 0, 0.1882, 0.3536], ["Zn", "4j", 0.5, 0, 0.2467]], "relaxed_in": "r²SCAN", "starting_structure": "a calculated one from the Alexandria database"}, "ground_state": {"method": "r²SCAN", "program": "dft", "energy_above_hull_meV_per_atom": 74, "magnetic_order": "none"}, "notes_on_the_results": {"notes": ["The plasma frequency is 6.08 eV along b, 5.37 along c and 5.34 along a, with a root mean square of 5.61. On their own k-mesh, these sums have 0.38 states per eV and atom at the Fermi level.", "The resistivity times λ is 11.7 × 10⁻¹⁶ Ω m² along b, 14.2 along a and 14.6 along c, with a harmonic mean of 13.4."]}, "run_times": {"this_property": ["r²SCAN single point with band energies (8 atoms, 288 k-points, bands at 98 k-points): 38 s on 4 vCPUs (Intel Xeon).", "r²SCAN single point with band energies, 12 runs (8 atoms, 288 k-points): from 10 s (bands at 320 k-points) to 45 s (bands at 1,015 k-points) on 16 vCPUs, summing to 3.7 min.", "BoltzTraP2, band interpolation and Boltzmann transport, 4 runs (8 atoms): from 11 s (5 bands, 98 irreducible k-points) to 35 s (6 bands, 1,962 irreducible k-points) on 4 vCPUs (AMD EPYC), summing to 73 s.", "BoltzTraP2, band interpolation and Boltzmann transport (8 atoms, 6 bands, 4,063 irreducible k-points): 65 s on 32 vCPUs (AMD EPYC).", "Together these used 1.7 vCPU-hours."]}}